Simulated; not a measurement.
{"formula": "CaSnSeS", "space_group": "Pmm2", "property": "band gap", "method": {"name": "HSE06, without phonons or spin–orbit coupling, but for the values that name the coupling", "program": "dft"}, "notes": ["HSE06's band edges were sought on its k-mesh, at points where the ground state's bands lie at or near their edges, and where its own levels pointed to a narrower gap. So a place that symmetry doesn't fix is usually taken from those bands, and is only rough.", "The change that spin–orbit coupling makes to the gap is from HSE06 made self-consistent with it.", "The gap with the coupling is the one to compare with measurement.", "In our tests on 16 gaps under 4 eV, HSE06 with the coupling was 0.2 eV narrower than measured on average, and it can be 1 eV narrower in an ionic crystal.", "Coordinates of k are in the reciprocal axes of the conventional cell."], "caution": "Some of these results are doubtful; see the notes after them.", "structure": {"cell": {"a": 4.124, "b": 5.866, "c": 4.182}, "sites": [["Ca", "1a", 0, 0, 0], ["Sn", "1d", 0.5, 0.5, 0.4677], ["Se", "1c", 0.5, 0, 0.497], ["S", "1b", 0, 0.5, 0.033]], "relaxed_in": "r²SCAN+rVV10", "starting_structure": "a calculated one from the Alexandria database"}, "values": {"band_gap_eV": 0.22, "gap_type": "indirect", "valence_top_at": "zone-boundary point k = (0.5, 0.5, 0)", "conduction_bottom_at": "near k = (0, 0.42, 0.5)", "least_direct_gap_eV": 0.32, "least_direct_gap_at": "zone-boundary point k = (0.5, 0.5, 0)", "band_gap_with_spin_orbit_eV": 0.13, "least_direct_gap_with_spin_orbit_eV": 0.24}, "ground_state": {"method": "r²SCAN+rVV10", "program": "dft", "energy_above_hull_meV_per_atom": 82, "band_gap_eV": 0.1, "band_gap_with_spin_orbit_eV": 0.0, "magnetic_order": "none"}, "notes_on_the_results": {"notes": ["In so narrow a gap the coupling may have inverted the bands, which this calculation doesn't check."], "on_the_method": {"known_error": "In our tests on 27 semiconductors to which it gave under 1 eV, HSE06 missed the measured gap by 0.2 eV on average."}}, "run_times": {"this_property": ["HSE06 single point with band energies, 3 runs (4 atoms, 245 k-points): from 18 s (bands at 6 k-points) to 29 s (bands at 7 k-points) on 16 vCPUs (AMD EPYC), summing to 73 s.", "HSE06+SOC single point with band energies, 5 runs (4 atoms, 245 k-points): from 2.0 min (bands at 2 k-points) to 5.5 min (bands at 7 k-points) on 16 vCPUs (AMD EPYC), summing to 17 min.", "Together these used 4.8 vCPU-hours."]}}